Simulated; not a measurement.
{"formula": "CsRbRuF6", "space_group": "P312", "property": "a calculation that gave no result", "of": {"calculation": "magnetocrystalline anisotropy", "settings": {"functional": "r2SCAN", "self-consistent": false}}, "method": {"name": "magnetocrystalline anisotropy, for the crystal as relaxed in r²SCAN", "program": "dft"}, "notes": ["The remaining notes are on the crystal's structure and ground state.", "r²SCAN can choose the wrong magnetic order, or give one to a crystal that really has none."], "caution": "The crystal's structure or ground state is in some doubt; see the notes after the results.", "structure": {"cell": {"a": 6.493, "c": 5.67}, "sites": [["Cs", "1a", 0, 0, 0], ["Rb", "1d", "1/3", "2/3", 0.5], ["Ru", "1f", "2/3", "1/3", 0.5], ["F", "6l", 0.4228, 0.0911, 0.6963]], "relaxed_in": "r²SCAN", "starting_structure": "a calculated one from the Alexandria database"}, "ground_state": {"method": "r²SCAN", "program": "dft", "energy_above_hull_meV_per_atom": 67, "magnetic_order": "ferromagnetic", "kind_of_order_is_decided_in_this_method": false}, "notes_on_the_results": {"notes": ["The anisotropy is not settled, since second variation couldn't be solved, and self-consistent runs alone aren't made for an order of so low a symmetry. The finest k-mesh has 80 points, with a smearing of 0.05 eV.", "The remaining notes are on the crystal's structure and ground state.", "The magnetic order is undecided, since the lowest states are too close to rank with confidence.", "A distortion to a lower symmetry strains the crystal by up to 0.6% and shifts atoms by up to 0.04 Å, which is averaged out in the structure that is given.", "Without a U, the gap in r²SCAN of a compound with moments on an open d shell can be several times too narrow.", "The ground state leaves out spin–orbit coupling, which is strong on Ru, and can change or remove the moments, and with them the order and any gap."]}, "run_times": {"this_calculation": ["r²SCAN single point with force-theorem magnetic anisotropy, stopped by an error (9 atoms, 80 k-points, spin-polarised): 76 s on 16 vCPUs (Intel Xeon).", "r²SCAN single point (9 atoms, 80 k-points, spin-polarised): 60 s on 4 vCPUs (Intel Xeon).", "pymatgen, Ewald sums of magnetic dipoles: 1 s on 4 vCPUs (Intel Xeon).", "Together these used 24 vCPU-minutes."]}}